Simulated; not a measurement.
{"material": "amorphous Zr₀.₆Al₀.₄O₁.₈ on 4H-SiC", "family": "amorphous insulators on GaN and silicon carbide", "design": {"channel": "4H-SiC", "host": "Zr", "guest": "Al", "share": 0.4, "nitrogen": 0}, "what": "one cell of amorphous Zr₀.₆Al₀.₄O₁.₈", "formula": "Al16Zr24O72", "method": "Quenched from the melt with the learned potential PET-MAD, which also gave the vibrations, and relaxed with its cell in r²SCAN (our DFT code). The gap with vibrations is from one snapshot, so its difference from the gap at rest is noisy. A gap is at Γ. It passes over one filled level for every 20 anions, and up to as many empty ones that are spread over fewer than ten atoms. The optical permittivity is from r²SCAN in VASP.", "check_against_measurements": {"summary": "Barriers for holes were compared with 18 photoemission values from three groups, mostly of simple oxides on GaN. A change of insulator within one group's values was 0.63 eV off, against 1.03 eV for predicting no change, but among the metal oxides alone it was hardly better than predicting no change. Barriers for electrons failed the same check (1.6 eV off, no better than no change), and oxynitrides, the interface's own dipole and the other properties are unchecked.", "properties": {"barrier for holes": {"bar": "missed, with an error in a change of 0.63 eV, where 0.5 was allowed and predicting no change gives 1.03", "least_change_taken_as_resolved": "0.65 eV"}}, "failed": {"barrier for electrons": "an error in a change of 1.63 eV, against a bar of 0.50 and 1.60 for predicting no change"}}, "known_limit": "Against 12 measured cases on GaN and SiC, ten of this method's conduction edges were within about 0.8 eV, as often high as low. MgO's was about 3 eV too low, and that of an oxide of Al and Ti 1.5 eV too high. So a change in the barrier for electrons between insulators was no better than predicting none.", "caveats": ["By our own rule, a cell is partly crystallised if its cations' strongest Bragg peak is over half a perfect crystal's. Glassy ones have 0.15 to 0.4 of it, and some lie between.", "The hybrid's gaps of these glasses can miss those of real films by about 2 eV either way. Silica's is 9.9 eV against a measured 8.9 (Afanas'ev and Stesmans, 2000), and MgO's barriers on GaN are 2.3 eV for holes and 0.1 for electrons, against a measured 1.2 and 2.8 (Supardan and colleagues, 2019)."], "quench_ps": 13.8, "partly_crystallised": false, "density_g_cm3": 4.664, "optical_permittivity_zz": 3.944, "gap_ev": {"r2scan": 4.304, "hse06": 5.426, "dielectric_dependent_pbe0": 6.232, "dielectric_dependent_pbe0_with_vibrations": 6.139}, "cations": {"Al": {"anions_around": 4.375, "median_bond_angstrom": 1.789}, "Zr": {"anions_around": 6.667, "median_bond_angstrom": 2.155}}, "largest_force_left_ev_angstrom": 0.042, "structure_from_learned_potential": {"lattice_angstrom": [[11.101, 0.0, 0.0], [0.0, 11.101, 0.0], [0.0, 0.0, 11.101]], "sites_fractional": [["Al", 0.3624, 0.6385, 0.9469], ["O", 0.9676, 0.6085, 0.6485], ["Zr", 0.9313, 0.8371, 0.0248], ["O", 0.1894, 0.087, 0.3122], ["Zr", 0.4544, 0.4043, 0.7552], ["Al", 0.6417, 0.0901, 0.3725], ["Al", 0.6036, 0.3606, 0.9897], ["O", 0.6898, 0.2324, 0.3239], ["O", 0.8557, 0.2419, 0.5981], ["O", 0.7328, 0.6004, 0.7599], ["O", 0.8685, 0.2075, 0.8806], ["Zr", 0.3628, 0.5796, 0.5352], ["Zr", 0.4605, 0.0664, 0.9789], ["O", 0.2129, 0.5941, 0.9093], ["O", 0.3633, 0.627, 0.1049], ["O", 0.7835, 0.875, 0.1581], ["O", 0.8268, 0.9711, 0.9323], ["Zr", 0.8297, 0.3124, 0.2079], ["O", 0.1738, 0.5955, 0.5433], ["Al", 0.0218, 0.662, 0.5086], ["O", 0.547, 0.9822, 0.8197], ["O", 0.2263, 0.3289, 0.2505], ["Al", 0.8863, 0.6196, 0.7833], ["Zr", 0.4929, 0.5873, 0.2673], ["O", 0.6759, 0.5099, 0.9779], ["O", 0.9898, 0.966, 0.1669], ["O", 0.3019, 0.4833, 0.6974], ["O", 0.0139, 0.0737, 0.7169], ["O", 0.6186, 0.212, 0.9221], ["O", 0.8587, 0.3572, 0.3946], ["Zr", 0.563, 0.1311, 0.6866], ["Zr", 0.0465, 0.5464, 0.0354], ["O", 0.5861, 0.7719, 0.7308], ["O", 0.6269, 0.1492, 0.5191], ["O", 0.6063, 0.3206, 0.6722], ["Zr", 0.6932, 0.3361, 0.5007], ["Al", 0.0797, 0.0958, 0.198], ["O", 0.583, 0.429, 0.3784], ["Zr", 0.4983, 0.8507, 0.4484], ["O", 0.3378, 0.9316, 0.3943], ["O", 0.1606, 0.3967, 0.006], ["O", 0.1363, 0.7354, 0.7556], ["Zr", 0.9717, 0.214, 0.4556], ["Al", 0.3474, 0.8952, 0.2372], ["O", 0.4502, 0.3788, 0.9408], ["O", 0.6751, 0.8227, 0.5039], ["Al", 0.8734, 0.1525, 0.7301], ["Zr", 0.4091, 0.875, 0.7361], ["Zr", 0.315, 0.3495, 0.087], ["Zr", 0.0247, 0.8894, 0.7263], ["O", 0.1345, 0.5555, 0.1981], ["Al", 0.5553, 0.3169, 0.2658], ["O", 0.3819, 0.7613, 0.5888], ["O", 0.8092, 0.1448, 0.1151], ["Zr", 0.6022, 0.8543, 0.1334], ["Zr", 0.2975, 0.2276, 0.3915], ["Al", 0.844, 0.0176, 0.207], ["O", 0.8483, 0.8855, 0.6529], ["Zr", 0.227, 0.1292, 0.7285], ["O", 0.8809, 0.6524, 0.0554], ["O", 0.8914, 0.7702, 0.8407], ["O", 0.5234, 0.6556, 0.4424], ["O", 0.113, 0.3147, 0.4594], ["O", 0.0776, 0.9066, 0.9019], ["O", 0.3966, 0.2273, 0.7228], ["O", 0.5169, 0.5321, 0.6297], ["O", 0.09, 0.7304, 0.0367], ["O", 0.4611, 0.2015, 0.3288], ["O", 0.754, 0.5192, 0.5167], ["O", 0.8743, 0.7064, 0.4269], ["O", 0.1363, 0.2651, 0.8009], ["O", 0.7918, 0.0184, 0.3599], ["O", 0.4758, 0.9832, 0.5985], ["O", 0.2412, 0.1306, 0.5418], ["Zr", 0.1367, 0.5575, 0.7359], ["O", 0.3099, 0.6062, 0.3405], ["O", 0.9648, 0.1885, 0.2704], ["Zr", 0.8586, 0.881, 0.4726], ["Zr", 0.6505, 0.6505, 0.5901], ["O", 0.2074, 0.9434, 0.6622], ["O", 0.6258, 0.0158, 0.0422], ["O", 1.0, 0.03, 0.4664], ["O", 0.0498, 0.8212, 0.5249], ["O", 0.1097, 0.1556, 0.0573], ["O", 0.3357, 0.7895, 0.8954], ["O", 0.4633, 0.7811, 0.2639], ["O", 0.3307, 0.0298, 0.8419], ["O", 0.4198, 0.9387, 0.1023], ["O", 0.571, 0.964, 0.3134], ["O", 0.2128, 0.8215, 0.2237], ["Al", 0.1751, 0.7765, 0.9083], ["Zr", 0.1762, 0.9656, 0.4759], ["O", 0.6307, 0.661, 0.172], ["O", 0.6482, 0.7749, 0.9581], ["O", 0.9898, 0.5193, 0.8544], ["O", 0.3277, 0.4058, 0.4587], ["Al", 0.6257, 0.6366, 0.8769], ["O", 0.3745, 0.1882, 0.0736], ["Al", 0.2418, 0.6725, 0.2022], ["Al", 0.7486, 0.1165, 0.9691], ["Zr", 0.1701, 0.4674, 0.3658], ["Al", 0.8514, 0.5368, 0.387], ["O", 0.6539, 0.3347, 0.1355], ["O", 0.0088, 0.5401, 0.4029], ["O", 0.8037, 0.5062, 0.2376], ["O", 0.9364, 0.3858, 0.0722], ["Al", 0.7508, 0.5787, 0.1068], ["O", 0.4493, 0.4215, 0.1922], ["O", 0.4781, 0.5864, 0.8574], ["Zr", 0.0332, 0.2669, 0.9516], ["Zr", 0.7201, 0.891, 0.804], ["O", 0.7341, 0.0711, 0.7372]]}, "structure_after_r2scan": {"lattice_angstrom": [[11.033, 0.005, 0.214], [0.005, 10.932, -0.22], [0.214, -0.22, 11.147]], "sites_fractional": [["Al", 0.3651, 0.6505, 0.9518], ["O", 0.9698, 0.5813, 0.6582], ["Zr", 0.9262, 0.8386, 0.0234], ["O", 0.2132, 0.0752, 0.2547], ["Zr", 0.4618, 0.4124, 0.7564], ["Al", 0.6551, 0.087, 0.3768], ["Al", 0.6056, 0.3559, 0.9911], ["O", 0.6861, 0.2318, 0.3241], ["O", 0.8541, 0.2317, 0.5929], ["O", 0.7315, 0.6111, 0.7628], ["O", 0.8602, 0.2151, 0.8781], ["Zr", 0.3701, 0.5723, 0.5344], ["Zr", 0.4469, 0.0526, 0.9799], ["O", 0.2163, 0.5995, 0.9138], ["O", 0.367, 0.6402, 0.1079], ["O", 0.7843, 0.8861, 0.1576], ["O", 0.8227, 0.9718, 0.9225], ["Zr", 0.8326, 0.31, 0.2074], ["O", 0.1739, 0.5783, 0.5461], ["Al", 0.0216, 0.6448, 0.5238], ["O", 0.5385, 0.9792, 0.8195], ["O", 0.2301, 0.3252, 0.2458], ["Al", 0.8864, 0.6073, 0.7929], ["Zr", 0.506, 0.5897, 0.2712], ["O", 0.6854, 0.5053, 0.9811], ["O", 0.9982, 0.966, 0.1502], ["O", 0.3107, 0.4889, 0.6974], ["O", 0.008, 0.0712, 0.7154], ["O", 0.6155, 0.2057, 0.9211], ["O", 0.8602, 0.3485, 0.3921], ["Zr", 0.5581, 0.1304, 0.6925], ["Zr", 0.0589, 0.5582, 0.0481], ["O", 0.5746, 0.7803, 0.7052], ["O", 0.6179, 0.1482, 0.5199], ["O", 0.6112, 0.3201, 0.6805], ["Zr", 0.686, 0.3346, 0.5021], ["Al", 0.0882, 0.0994, 0.1648], ["O", 0.5776, 0.4314, 0.3804], ["Zr", 0.4968, 0.8574, 0.444], ["O", 0.351, 0.9731, 0.3975], ["O", 0.1645, 0.4019, 0.0061], ["O", 0.1361, 0.7264, 0.7569], ["Zr", 0.9691, 0.1961, 0.4488], ["Al", 0.3126, 0.942, 0.2453], ["O", 0.4566, 0.3849, 0.9414], ["O", 0.6765, 0.8454, 0.4934], ["Al", 0.8661, 0.1512, 0.7281], ["Zr", 0.3955, 0.8769, 0.7274], ["Zr", 0.3183, 0.3595, 0.0835], ["Zr", 0.0199, 0.8841, 0.7357], ["O", 0.1492, 0.5647, 0.2057], ["Al", 0.5551, 0.3173, 0.2636], ["O", 0.3614, 0.769, 0.5661], ["O", 0.8079, 0.1415, 0.1149], ["Zr", 0.5972, 0.8612, 0.1444], ["Zr", 0.2952, 0.214, 0.3823], ["Al", 0.8582, 0.0257, 0.2105], ["O", 0.8431, 0.8695, 0.659], ["Zr", 0.2229, 0.1391, 0.7183], ["O", 0.8863, 0.6533, 0.0645], ["O", 0.899, 0.7614, 0.8457], ["O", 0.5378, 0.662, 0.4457], ["O", 0.1065, 0.3036, 0.4425], ["O", 0.077, 0.9085, 0.9026], ["O", 0.3915, 0.237, 0.7164], ["O", 0.5244, 0.5336, 0.6246], ["O", 0.0939, 0.7436, 0.0454], ["O", 0.4561, 0.2014, 0.3107], ["O", 0.7554, 0.5041, 0.529], ["O", 0.8536, 0.6914, 0.4583], ["O", 0.1291, 0.2914, 0.779], ["O", 0.8085, 0.0282, 0.3685], ["O", 0.4659, 0.9886, 0.6023], ["O", 0.2223, 0.1242, 0.5349], ["Zr", 0.1386, 0.5409, 0.7406], ["O", 0.323, 0.5975, 0.3482], ["O", 0.9701, 0.1761, 0.2592], ["Zr", 0.8606, 0.8768, 0.4799], ["Zr", 0.663, 0.6622, 0.583], ["O", 0.2048, 0.9392, 0.665], ["O", 0.6149, 0.0145, 0.0424], ["O", 0.0164, 0.0104, 0.4536], ["O", 0.0455, 0.8049, 0.5356], ["O", 0.0961, 0.1628, 0.0254], ["O", 0.335, 0.799, 0.8956], ["O", 0.4588, 0.7809, 0.2737], ["O", 0.3243, 0.0396, 0.8323], ["O", 0.4042, 0.9357, 0.1123], ["O", 0.5837, 0.9657, 0.3076], ["O", 0.2092, 0.8243, 0.2873], ["Al", 0.1737, 0.7758, 0.9076], ["Zr", 0.1834, 0.9363, 0.4826], ["O", 0.6374, 0.6677, 0.1683], ["O", 0.645, 0.7773, 0.9538], ["O", 0.9903, 0.5105, 0.8678], ["O", 0.3255, 0.3924, 0.458], ["Al", 0.632, 0.6278, 0.8911], ["O", 0.3642, 0.1917, 0.058], ["Al", 0.2596, 0.6827, 0.2273], ["Al", 0.7428, 0.1142, 0.9727], ["Zr", 0.1744, 0.4625, 0.3669], ["Al", 0.8506, 0.5246, 0.3961], ["O", 0.6596, 0.3324, 0.1337], ["O", 0.0084, 0.5394, 0.4006], ["O", 0.7968, 0.5071, 0.2487], ["O", 0.9377, 0.394, 0.08], ["Al", 0.7592, 0.5733, 0.1137], ["O", 0.4568, 0.4264, 0.1883], ["O", 0.4834, 0.5921, 0.8607], ["Zr", 0.0246, 0.2873, 0.9354], ["Zr", 0.7083, 0.8865, 0.8054], ["O", 0.7289, 0.0658, 0.73]]}, "run_times": ["r²SCAN and HSE06 on the channel's crystal in our DFT code (8 atoms): 8 s on 16 vCPUs (Intel Xeon).", "melt, quench and vibrations of the glass with PET-MAD, 6 runs (112 atoms): 2,454 to 3,212 s each on 4 vCPUs (AMD EPYC).", "r²SCAN relaxation of the glass in our DFT code, 6 runs (112 atoms): 98 to 473 s each on 16 vCPUs (AMD EPYC, Intel Xeon).", "levels of the glass in our DFT code, once with HSE06 and twice with dielectric-dependent PBE0, 6 runs (112 atoms): 279 to 484 s each on 16 vCPUs (AMD EPYC, Intel Xeon).", "melt and quench of the insulator on the channel with PET-MAD, 10 runs (278 atoms): 1,175 to 3,281 s each on 16 vCPUs (AMD EPYC, Intel Xeon).", "r²SCAN relaxation of the stack in our DFT code, 10 runs (374 atoms): 157 to 358 s each on 16 vCPUs (AMD EPYC, Intel Xeon)."]}